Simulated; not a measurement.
{"material": "VGe₂ on ZnO(0001)", "family": "contacts to zinc oxide and gallium oxide", "design": {"semiconductor": "ZnO", "face": "(0001)", "contact": "VGe2"}, "name": "VGe₂ on ZnO(0001)", "semiconductor": "ZnO", "semiconductor_face": "(0001)", "contact": "VGe2", "contact_structure": "CrSi₂ type", "contact_space_group": "P6_222", "spin": "none, so any magnetic order is left out", "terminating_element": null, "segregated_element": null, "method": "Periodic cells of alternating semiconductor and contact, each with two interfaces and its own orientation of the contact, which takes the strain. The learned potential PET-MAD chose each cell's endings and arrangement. Our DFT code then relaxed all but the semiconductor's middle in r²SCAN (PAW, 480 eV). A barrier joins r²SCAN's Fermi level to the bulk's HSE06 band edges through the electrostatic potential in that middle, with spin–orbit coupling in the valence edge. It is the named face's, and the interface energy is the mean of that face's and the opposite one's. The interface energy is against the bulk semiconductor and the strained contact, whose strain energy is the learned potential's, at the chemical potentials given, which are in the middle of any range that is left free, and against the pure element for any added atoms. That with no reservoir has each cell at the potentials that favour it least, of those that the two crystals allow. A relaxation has settled once its forces are under 0.12 eV/Å and the next step promises under 0.03 eV, or once they are under 0.35 eV/Å and two steps have gained under 0.03 eV.", "check_against_measurements": {"summary": "This method failed its comparison with measurements on such contacts. Against published electron barriers of 28 contacts on ZnO and β-Ga₂O₃, it was 0.57 eV off (root mean square), and 0.28 eV too low on average. The difference between two contacts was 0.75 eV off, which is worse than the 0.25 eV of predicting none, as it makes barriers vary with the metal far more than measured ones do. Compounds and interface energies are unchecked. That comparison came before the search was made to favour stoichiometric faces, and a rerun of most of its cases was still worse than predicting none. The calculated gaps of ZnO and β-Ga₂O₃ are only 2.50 and 4.19 eV, against a measured 3.35 (as quoted in Allen's thesis, University of Canterbury, 2008) and 4.88 (as quoted by Mock et al., Physical Review B 96, 245205, 2017), so hole barriers are probably too low. So these values are this method's, and aren't known to be a real contact's.", "properties": {}}, "notes": ["on this polar face the barrier is rough, as the potential's slope in the semiconductor's middle is followed in a straight line to the face", "every interface is clean and at 0 K; the search lets the outer 3 to 4 Å of each crystal mix, which for a reactive metal can take up most or all of the contact, as that may be only 11 Å thick", "the search is short and can miss the lowest arrangement, and the barriers have no image lowering or band bending", "the k-mesh is shifted to leave out the zone's centre, so states at a band's very edge aren't sampled; a negative barrier means that the Fermi level lies in the band, and its size is rough", "VASP supplied the band edges' small steps from the k-mesh to the true extrema, and the spin–orbit shift", "in choosing the cells, any more or less O than a stoichiometric face has was priced at whichever end of the semiconductor's range of chemical potentials favours it least", "the search could add or remove outer atoms, so the element that meets the contact needn't be the one that usually ends this face"], "caution": "Some of these results are doubtful; see the notes after them.", "electron_barrier_eV": -0.51, "hole_barrier_eV": 3.01, "hse06_band_gap_eV": 2.5, "interface_energy_J_per_m2": 0.95, "interface_energy_with_no_reservoir_J_per_m2": 1.56, "values_are": "means over the cells", "cells_without_a_result": 0, "barrier_standard_error_eV": 0.19, "barrier_standard_error_is": "from the 0.27 eV by which such a contact's cells usually scatter", "chemical_potentials_against_the_elements_eV": {"Zn": -1.64, "O": -1.64, "V": -0.19, "Ge": -0.1}, "cells": [{"contact_face": "(0001)", "contact_strains_percent": [3.5, 3.5], "area_angstrom2": 63.6, "formula": "Ge48O60V27Zn56", "electron_barrier_eV": -0.67, "hole_barrier_eV": 3.17, "interface_energy_J_per_m2": 0.54, "rough_electron_barrier_at_the_opposite_face_eV": 0.18, "depth_of_the_deepest_atom_whose_bonding_differs_from_the_bulks_angstrom": 5.1, "k_mesh": [4, 4, 1], "largest_force_eV_per_angstrom": 0.104, "relaxation_settled": true, "thickest_mixed_layer_angstrom": 0.6, "contact_atoms": 75, "contact_atoms_over_3.6_angstrom_from_the_semiconductors": 49, "structure_from_the_learned_potential": {"lattice_angstrom": [[-1.619, 8.415, 0.0], [-6.478, -5.61, 0.0], [-0.687, 2.426, 40.434]], "species": ["V", "Ge", "V", "V", "Ge", "Ge", "Ge", "Ge", "Ge", "O", "Ge", "V", "V", "Ge", "Ge", "Ge", "O", "O", "O", "O", "O", "O", "O", "Zn", "Zn", "Zn", "Zn", "Zn", "Zn", "Zn", "O", "O", "O", "O", "O", "O", "O", "Zn", "Zn", "Zn", "Zn", "Zn", "Zn", "Zn", "O", "O", "O", "O", "O", "O", "O", "Zn", "Zn", "Zn", "Zn", "Zn", "Zn", "Zn", "O", "O", "O", "O", "O", "O", "O", "Zn", "Zn", "Zn", "Zn", "Zn", "Zn", "Zn", "O", "O", "O", "O", "O", "O", "O", "Zn", "Zn", "Zn", "Zn", "Zn", "Zn", "Zn", "O", "O", "O", "O", "O", "O", "O", "Zn", "Zn", "Zn", "Zn", "Zn", "Zn", "Zn", "O", "O", "O", "O", "O", "O", "O", "Zn", "Zn", "Zn", "Zn", "Zn", "Zn", "Zn", "Zn", "Zn", "Zn", "O", "O", "O", "Zn", "O", "Zn", "Zn", "Zn", "O", "O", "O", "O", "V", "Ge", "O", "Ge", "V", "V", "O", "V", "Ge", "Ge", "V", "Ge", "V", "Ge", "Ge", "Ge", "V", "Ge", "Ge", "Ge", "Ge", "Ge", "Ge", "V", "V", "V", "Ge", "Ge", "Ge", "Ge", "Ge", "Ge", "V", "V", "V", "Ge", "Ge", "Ge", "Ge", "Ge", "Ge", "V", "V", "V", "Ge", "Ge", "Ge", "Ge", "Ge", "Ge", "V", "V", "V", "Ge", "Ge", "Ge", "Ge", "Ge", "Ge", "V", "V", "V"], "cartesian_positions_angstrom": [[-7.551, 3.232, -14.945], [-6.328, -2.412, -14.924], [-2.763, 4.003, -14.85], [-4.279, -0.46, -14.793], [-3.08, 6.832, -14.788], [-5.405, 4.839, -14.765], [-4.765, 2.214, -14.747], [-2.197, 1.354, -14.757], [-6.936, 0.757, -14.68], [-2.676, 4.087, -12.976], [-6.152, -0.706, -12.85], [-3.919, 5.523, -12.862], [-1.169, 2.838, -12.86], [-2.893, -0.332, -12.636], [-0.409, 0.344, -12.637], [-4.885, -2.964, -12.349], [-3.324, 5.626, -10.904], [-1.535, 2.814, -10.887], [-6.439, -0.012, -10.902], [-3.262, 0.012, -10.755], [-1.628, 8.389, -10.766], [-4.848, 2.83, -10.748], [-4.872, -2.808, -10.435], [-1.657, 4.716, -10.276], [-3.243, 1.957, -10.232], [-6.395, 1.866, -10.223], [-1.63, -1.002, -10.078], [-4.888, -0.856, -10.012], [-4.797, 4.582, -10.027], [-6.556, -3.775, -9.982], [-1.627, 4.686, -8.283], [-3.212, 1.876, -8.231], [-6.489, 1.855, -8.222], [-1.613, -0.94, -8.152], [-4.855, -0.907, -8.087], [-4.835, 4.673, -8.085], [-6.493, -3.746, -8.066], [-4.857, 2.762, -7.54], [-6.519, 0.008, -7.518], [-4.843, -2.8, -7.486], [-1.65, 2.844, -7.514], [-3.216, 0.041, -7.498], [-3.21, 5.6, -7.488], [-8.072, 2.776, -7.485], [-4.858, -2.801, -5.525], [-6.486, 0.002, -5.56], [-3.233, 0.01, -5.542], [-4.858, 2.795, -5.568], [0.002, -0.004, -5.533], [-1.626, 2.819, -5.557], [-3.231, 5.61, -5.538], [-6.485, -3.736, -4.902], [-1.615, 4.677, -4.886], [-4.859, -0.928, -4.902], [-6.471, 1.868, -4.894], [-1.622, -0.935, -4.892], [-3.24, 1.878, -4.895], [-4.858, 4.663, -4.904], [-6.478, -3.74, -2.929], [-1.619, 4.675, -2.929], [-4.858, -0.935, -2.929], [-6.478, 1.87, -2.929], [-1.619, -0.935, -2.929], [-3.239, 1.87, -2.929], [-4.858, 4.675, -2.929], [-4.858, -2.805, -2.296], [-6.478, 0.0, -2.296], [-3.239, 0.0, -2.296], [-4.858, 2.805, -2.296], [0.0, 0.0, -2.296], [-1.619, 2.805, -2.296], [-3.239, 5.61, -2.296], [-4.858, -2.805, -0.316], [-6.478, 0.0, -0.316], [-3.239, 0.0, -0.316], [-4.858, 2.805, -0.316], [0.0, 0.0, -0.316], [-1.619, 2.805, -0.316], [-3.239, 5.61, -0.316], [-6.478, -3.74, 0.316], [-1.619, 4.675, 0.316], [-4.858, -0.935, 0.316], [-6.478, 1.87, 0.316], [-1.619, -0.935, 0.316], [-3.239, 1.87, 0.316], [-4.858, 4.675, 0.316], [-6.478, -3.74, 2.296], [-1.619, 4.675, 2.296], [-4.858, -0.935, 2.296], [-6.478, 1.87, 2.296], [-1.619, -0.935, 2.296], [-3.239, 1.87, 2.296], [-4.858, 4.675, 2.296], [-4.858, -2.805, 2.929], [-6.478, 0.0, 2.929], [-3.239, 0.0, 2.929], [-4.858, 2.805, 2.929], [0.0, 0.0, 2.929], [-1.619, 2.805, 2.929], [-3.239, 5.61, 2.929], [-4.864, -2.829, 4.913], [-6.457, 0.001, 4.942], [-3.234, -0.01, 4.916], [-4.861, 2.812, 4.944], [-0.039, -0.026, 4.923], [-1.62, 2.814, 4.918], [-3.247, 5.639, 4.942], [-6.484, -3.764, 5.507], [-1.618, 4.68, 5.474], [-4.843, -0.971, 5.516], [-6.504, 1.884, 5.5], [-1.633, -0.903, 5.667], [-3.231, 1.858, 5.48], [-4.869, 4.685, 5.519], [0.071, 0.029, 8.373], [-3.236, 5.961, 7.702], [-2.939, -0.186, 7.898], [-4.783, -1.014, 7.523], [-6.489, -3.768, 7.467], [-3.187, 1.794, 7.496], [-6.404, -0.012, 7.931], [-4.787, 4.706, 7.577], [-1.612, 2.842, 8.08], [-4.866, -2.867, 8.228], [-4.769, 2.805, 7.921], [-1.668, 4.765, 7.517], [-6.436, 1.911, 7.522], [-3.105, -0.064, 9.881], [-6.378, -0.086, 9.959], [-1.646, 5.046, 10.713], [-5.454, -4.011, 10.491], [-2.722, 6.573, 10.743], [-1.3, 2.591, 10.533], [-4.65, 0.259, 10.677], [-7.123, 1.622, 10.879], [-5.133, 1.998, 10.834], [-1.269, 0.114, 10.822], [-2.822, 3.754, 12.617], [-5.493, 4.654, 12.554], [-3.167, 6.468, 12.723], [-4.323, -1.142, 12.676], [-5.034, 1.954, 12.803], [-2.568, 0.893, 12.734], [-7.037, -0.138, 12.84], [-7.657, 2.978, 12.834], [-6.649, -2.813, 12.842], [-4.427, 5.588, 14.858], [-5.984, 0.933, 14.916], [-1.273, 1.854, 14.886], [-3.896, 2.881, 14.904], [-5.483, -1.868, 14.891], [-2.312, 7.488, 14.887], [-6.552, 3.79, 14.929], [-1.757, 4.647, 14.946], [-3.374, -0.013, 14.97], [-6.311, 2.369, 17.041], [-1.43, 3.281, 17.052], [-3.062, -1.416, 17.05], [-2.019, 6.069, 17.038], [-3.666, 1.407, 17.055], [-5.266, -3.271, 17.055], [-4.168, 4.225, 17.073], [-5.785, -0.459, 17.044], [-0.93, 0.462, 17.039], [-5.518, 4.646, 19.199], [-7.121, -0.011, 19.189], [-2.268, 0.914, 19.182], [-2.818, 3.761, 19.193], [-4.439, -0.902, 19.193], [-7.682, 2.827, 19.179], [-3.35, 6.549, 19.187], [-4.988, 1.874, 19.19], [-6.601, -2.806, 19.191], [-4.391, 5.606, 21.315], [-6.052, 0.959, 21.348], [-1.183, 1.868, 21.334], [-3.922, 2.776, 21.339], [-5.554, -1.865, 21.322], [-2.281, 7.488, 21.323], [-6.605, 3.721, 21.328], [-1.732, 4.681, 21.323], [-3.354, 0.021, 21.327], [-6.358, 2.384, 23.551], [-1.5, 3.312, 23.467], [-3.107, -1.372, 23.451], [-2.033, 6.085, 23.47], [-3.644, 1.37, 23.534], [-5.195, -3.296, 23.468], [-4.161, 4.211, 23.418], [-5.754, -0.462, 23.441], [-0.932, 0.452, 23.447]]}, "structure_relaxed_in_r2scan": {"lattice_angstrom": [[-1.619, 8.415, 0.0], [-6.478, -5.61, 0.0], [-0.728, 2.36, 40.495]], "species": ["V", "Ge", "V", "V", "Ge", "Ge", "Ge", "Ge", "Ge", "O", "Ge", "V", "V", "Ge", "Ge", "Ge", "O", "O", "O", "O", "O", "O", "O", "Zn", "Zn", "Zn", "Zn", "Zn", "Zn", "Zn", "O", "O", "O", "O", "O", "O", "O", "Zn", "Zn", "Zn", "Zn", "Zn", "Zn", "Zn", "O", "O", "O", "O", "O", "O", "O", "Zn", "Zn", "Zn", "Zn", "Zn", "Zn", "Zn", "O", "O", "O", "O", "O", "O", "O", "Zn", "Zn", "Zn", "Zn", "Zn", "Zn", "Zn", "O", "O", "O", "O", "O", "O", "O", "Zn", "Zn", "Zn", "Zn", "Zn", "Zn", "Zn", "O", "O", "O", "O", "O", "O", "O", "Zn", "Zn", "Zn", "Zn", "Zn", "Zn", "Zn", "O", "O", "O", "O", "O", "O", "O", "Zn", "Zn", "Zn", "Zn", "Zn", "Zn", "Zn", "Zn", "Zn", "Zn", "O", "O", "O", "Zn", "O", "Zn", "Zn", "Zn", "O", "O", "O", "O", "V", "Ge", "O", "Ge", "V", "V", "O", "V", "Ge", "Ge", "V", "Ge", "V", "Ge", "Ge", "Ge", "V", "Ge", "Ge", "Ge", "Ge", "Ge", "Ge", "V", "V", "V", "Ge", "Ge", "Ge", "Ge", "Ge", "Ge", "V", "V", "V", "Ge", "Ge", "Ge", "Ge", "Ge", "Ge", "V", "V", "V", "Ge", "Ge", "Ge", "Ge", "Ge", "Ge", "V", "V", "V", "Ge", "Ge", "Ge", "Ge", "Ge", "Ge", "V", "V", "V"], "cartesian_positions_angstrom": [[-7.546, 3.4, -14.893], [-6.287, -2.334, -14.929], [-2.764, 3.985, -14.806], [-4.228, -0.448, -14.784], [-3.116, 6.908, -14.802], [-5.356, 4.902, -14.776], [-4.665, 2.21, -14.749], [-2.137, 1.386, -14.792], [-6.911, 0.939, -14.58], [-2.676, 4.091, -12.917], [-6.157, -0.673, -12.886], [-3.873, 5.572, -12.855], [-1.194, 2.873, -12.868], [-3.005, -0.38, -12.563], [-0.514, 0.299, -12.641], [-4.83, -2.951, -12.367], [-3.3, 5.627, -10.847], [-1.543, 2.783, -10.861], [-6.433, -0.032, -10.897], [-3.272, -0.004, -10.699], [-1.66, 8.37, -10.783], [-4.855, 2.814, -10.691], [-4.881, -2.843, -10.416], [-1.646, 4.691, -10.289], [-3.242, 1.952, -10.227], [-6.42, 1.85, -10.256], [-1.635, -1.012, -10.048], [-4.911, -0.899, -10.001], [-4.796, 4.593, -10.044], [-6.552, -3.797, -9.995], [-1.622, 4.673, -8.275], [-3.211, 1.866, -8.207], [-6.502, 1.848, -8.223], [-1.619, -0.95, -8.117], [-4.861, -0.918, -8.069], [-4.834, 4.665, -8.075], [-6.5, -3.762, -8.064], [-4.865, 2.754, -7.567], [-6.521, 0.007, -7.526], [-4.847, -2.816, -7.499], [-1.646, 2.836, -7.518], [-3.224, 0.034, -7.496], [-3.207, 5.582, -7.493], [-8.074, 2.769, -7.485], [-4.858, -2.808, -5.521], [-6.487, -0.001, -5.552], [-3.234, 0.006, -5.527], [-4.86, 2.789, -5.571], [0.003, -0.009, -5.521], [-1.625, 2.815, -5.547], [-3.23, 5.603, -5.528], [-6.484, -3.74, -4.91], [-1.614, 4.674, -4.893], [-4.861, -0.933, -4.912], [-6.468, 1.865, -4.902], [-1.622, -0.94, -4.9], [-3.243, 1.878, -4.905], [-4.858, 4.656, -4.916], [-6.478, -3.74, -2.929], [-1.619, 4.675, -2.929], [-4.858, -0.935, -2.929], [-6.478, 1.87, -2.929], [-1.619, -0.935, -2.929], [-3.239, 1.87, -2.929], [-4.858, 4.675, -2.929], [-4.858, -2.805, -2.296], [-6.478, 0.0, -2.296], [-3.239, 0.0, -2.296], [-4.858, 2.805, -2.296], [0.0, 0.0, -2.296], [-1.619, 2.805, -2.296], [-3.239, 5.61, -2.296], [-4.858, -2.805, -0.316], [-6.478, 0.0, -0.316], [-3.239, 0.0, -0.316], [-4.858, 2.805, -0.316], [0.0, 0.0, -0.316], [-1.619, 2.805, -0.316], [-3.239, 5.61, -0.316], [-6.478, -3.74, 0.316], [-1.619, 4.675, 0.316], [-4.858, -0.935, 0.316], [-6.478, 1.87, 0.316], [-1.619, -0.935, 0.316], [-3.239, 1.87, 0.316], [-4.858, 4.675, 0.316], [-6.478, -3.74, 2.296], [-1.619, 4.675, 2.296], [-4.858, -0.935, 2.296], [-6.478, 1.87, 2.296], [-1.619, -0.935, 2.296], [-3.239, 1.87, 2.296], [-4.858, 4.675, 2.296], [-4.858, -2.805, 2.929], [-6.478, 0.0, 2.929], [-3.239, 0.0, 2.929], [-4.858, 2.805, 2.929], [0.0, 0.0, 2.929], [-1.619, 2.805, 2.929], [-3.239, 5.61, 2.929], [-4.871, -2.835, 4.897], [-6.466, 0.005, 4.933], [-3.244, -0.007, 4.902], [-4.868, 2.814, 4.93], [-0.056, -0.033, 4.918], [-1.624, 2.812, 4.904], [-3.256, 5.635, 4.921], [-6.49, -3.764, 5.528], [-1.628, 4.676, 5.48], [-4.849, -0.978, 5.518], [-6.512, 1.893, 5.519], [-1.655, -0.912, 5.648], [-3.236, 1.864, 5.493], [-4.877, 4.688, 5.538], [0.147, 0.105, 8.45], [-3.25, 5.981, 7.709], [-2.939, -0.2, 7.88], [-4.789, -1.021, 7.499], [-6.503, -3.746, 7.466], [-3.186, 1.789, 7.489], [-6.417, -0.02, 7.902], [-4.782, 4.704, 7.562], [-1.628, 2.858, 8.13], [-4.87, -2.858, 8.277], [-4.76, 2.81, 7.944], [-1.696, 4.778, 7.493], [-6.434, 1.924, 7.522], [-3.095, -0.054, 9.843], [-6.357, -0.112, 9.885], [-1.59, 5.029, 10.786], [-5.365, -3.92, 10.519], [-2.654, 6.543, 10.694], [-1.288, 2.573, 10.556], [-4.647, 0.214, 10.631], [-7.087, 1.568, 10.918], [-5.128, 1.979, 10.795], [-1.178, 0.097, 10.831], [-2.864, 3.779, 12.633], [-5.474, 4.648, 12.57], [-3.142, 6.477, 12.71], [-4.32, -1.14, 12.67], [-5.037, 1.928, 12.772], [-2.569, 0.895, 12.701], [-6.976, -0.117, 12.886], [-7.672, 2.979, 12.853], [-6.607, -2.789, 12.814], [-4.416, 5.607, 14.87], [-5.983, 0.957, 14.934], [-1.271, 1.871, 14.854], [-3.887, 2.852, 14.909], [-5.482, -1.875, 14.91], [-2.31, 7.484, 14.894], [-6.569, 3.778, 14.92], [-1.748, 4.652, 14.944], [-3.366, -0.008, 14.944], [-6.319, 2.361, 17.067], [-1.446, 3.26, 17.059], [-3.068, -1.421, 17.063], [-1.996, 6.083, 17.059], [-3.635, 1.416, 17.066], [-5.255, -3.263, 17.067], [-4.163, 4.226, 17.068], [-5.783, -0.465, 17.048], [-0.929, 0.477, 17.046], [-5.514, 4.667, 19.221], [-7.115, 0.002, 19.231], [-2.268, 0.931, 19.213], [-2.812, 3.753, 19.216], [-4.443, -0.918, 19.213], [-7.687, 2.817, 19.216], [-3.342, 6.544, 19.216], [-4.98, 1.874, 19.217], [-6.598, -2.806, 19.219], [-4.432, 5.629, 21.36], [-6.063, 0.978, 21.402], [-1.202, 1.871, 21.387], [-3.896, 2.785, 21.365], [-5.517, -1.883, 21.368], [-2.265, 7.484, 21.378], [-6.586, 3.727, 21.377], [-1.741, 4.686, 21.379], [-3.361, 0.008, 21.366], [-6.374, 2.385, 23.639], [-1.494, 3.294, 23.526], [-3.102, -1.384, 23.518], [-2.059, 6.096, 23.54], [-3.651, 1.393, 23.556], [-5.217, -3.268, 23.553], [-4.152, 4.199, 23.45], [-5.735, -0.481, 23.482], [-0.911, 0.467, 23.54]]}}, {"contact_face": "(0001)", "contact_strains_percent": [3.5, 3.5], "area_angstrom2": 63.6, "formula": "Ge51O64V30Zn63", "electron_barrier_eV": -0.36, "hole_barrier_eV": 2.86, "interface_energy_J_per_m2": 1.37, "rough_electron_barrier_at_the_opposite_face_eV": -0.28, "k_mesh": [4, 4, 1], "largest_force_eV_per_angstrom": 0.103, "relaxation_settled": true, "thickest_mixed_layer_angstrom": 0.1, "contact_atoms": 81, "contact_atoms_over_3.6_angstrom_from_the_semiconductors": 61, "structure_from_the_learned_potential": {"lattice_angstrom": [[-1.619, -8.415, 0.0], [6.478, -5.61, 0.0], [-1.675, 1.919, 43.111]], "species": ["V", "Ge", "Ge", "V", "Ge", "V", "Ge", "Ge", "Ge", "V", "V", "V", "V", "Ge", "V", "Ge", "Ge", "O", "O", "O", "O", "O", "O", "O", "Zn", "Zn", "Zn", "Zn", "Zn", "Zn", "Zn", "O", "O", "O", "O", "O", "O", "O", "Zn", "Zn", "Zn", "Zn", "Zn", "Zn", "Zn", "O", "O", "O", "O", "O", "O", "O", "Zn", "Zn", "Zn", "Zn", "Zn", "Zn", "Zn", "O", "O", "O", "O", "O", "O", "O", "Zn", "Zn", "Zn", "Zn", "Zn", "Zn", "Zn", "O", "O", "O", "O", "O", "O", "O", "Zn", "Zn", "Zn", "Zn", "Zn", "Zn", "Zn", "O", "O", "O", "O", "O", "O", "O", "Zn", "Zn", "Zn", "Zn", "Zn", "Zn", "Zn", "O", "O", "O", "O", "O", "O", "O", "Zn", "Zn", "Zn", "Zn", "Zn", "Zn", "Zn", "Zn", "O", "O", "O", "O", "O", "Zn", "Zn", "Zn", "O", "Zn", "Zn", "O", "Zn", "Zn", "Zn", "O", "O", "O", "O", "O", "O", "Zn", "Zn", "Zn", "Zn", "Zn", "O", "V", "O", "Ge", "Ge", "Ge", "Ge", "Ge", "Ge", "V", "V", "V", "Ge", "Ge", "V", "V", "V", "Ge", "Ge", "Ge", "Ge", "Ge", "Ge", "Ge", "Ge", "Ge", "Ge", "V", "V", "V", "Ge", "Ge", "Ge", "Ge", "Ge", "Ge", "V", "V", "V", "Ge", "Ge", "Ge", "Ge", "Ge", "Ge", "V", "V", "V", "Ge", "Ge", "Ge", "Ge", "Ge", "Ge", "V", "V", "V", "Ge", "Ge", "Ge", "Ge", "Ge", "Ge", "V", "V", "V"], "cartesian_positions_angstrom": [[4.593, -8.656, -14.772], [4.149, -11.407, -14.754], [5.154, -5.792, -14.719], [-0.287, -7.786, -14.634], [2.048, -9.615, -14.687], [3.007, -3.924, -14.644], [0.761, -2.083, -14.538], [0.437, -5.013, -14.57], [2.411, -6.778, -14.486], [0.73, -10.068, -12.659], [5.41, -10.826, -12.631], [1.669, -3.895, -12.591], [3.806, -6.068, -12.555], [5.491, -8.245, -12.446], [2.842, -8.439, -12.593], [4.696, -13.543, -12.5], [2.946, -11.328, -12.461], [2.669, -4.964, -11.391], [1.492, -8.915, -11.262], [3.274, -7.257, -10.993], [-0.124, -5.588, -10.93], [1.598, -2.697, -10.875], [-1.529, -8.341, -10.569], [3.129, -11.314, -10.451], [1.602, -6.411, -10.32], [-0.2, -3.604, -10.216], [5.117, -6.902, -10.141], [3.365, -9.336, -10.155], [0.047, -9.324, -9.994], [4.853, -12.095, -9.937], [3.057, -3.682, -9.925], [1.611, -6.529, -8.349], [0.022, -3.75, -8.263], [4.876, -6.567, -8.235], [3.225, -9.321, -8.22], [0.015, -9.347, -8.091], [3.198, -3.768, -8.037], [4.867, -12.128, -8.022], [3.242, -5.682, -7.536], [1.637, -8.354, -7.525], [0.057, -5.594, -7.511], [3.21, -11.183, -7.482], [4.87, -8.443, -7.526], [6.454, -5.612, -7.475], [1.569, -2.808, -7.445], [3.23, -11.206, -5.53], [1.624, -8.396, -5.577], [0.018, -5.603, -5.561], [4.859, -8.421, -5.581], [3.242, -5.631, -5.58], [1.61, -2.803, -5.511], [-0.005, -0.002, -5.528], [3.24, -3.76, -4.898], [0.01, -9.337, -4.891], [4.861, -12.144, -4.901], [3.232, -9.339, -4.89], [1.624, -6.539, -4.883], [-0.012, -3.744, -4.881], [4.857, -6.556, -4.889], [3.239, -3.74, -2.929], [0.0, -9.35, -2.929], [4.858, -12.154, -2.929], [3.239, -9.35, -2.929], [1.619, -6.545, -2.929], [0.0, -3.74, -2.929], [4.858, -6.545, -2.929], [3.239, -11.219, -2.296], [1.619, -8.415, -2.296], [0.0, -5.61, -2.296], [4.858, -8.415, -2.296], [3.239, -5.61, -2.296], [1.619, -2.805, -2.296], [0.0, 0.0, -2.296], [3.239, -11.219, -0.316], [1.619, -8.415, -0.316], [0.0, -5.61, -0.316], [4.858, -8.415, -0.316], [3.239, -5.61, -0.316], [1.619, -2.805, -0.316], [0.0, 0.0, -0.316], [3.239, -3.74, 0.316], [0.0, -9.35, 0.316], [4.858, -12.154, 0.316], [3.239, -9.35, 0.316], [1.619, -6.545, 0.316], [0.0, -3.74, 0.316], [4.858, -6.545, 0.316], [3.239, -3.74, 2.296], [0.0, -9.35, 2.296], [4.858, -12.154, 2.296], [3.239, -9.35, 2.296], [1.619, -6.545, 2.296], [0.0, -3.74, 2.296], [4.858, -6.545, 2.296], [3.239, -11.219, 2.929], [1.619, -8.415, 2.929], [0.0, -5.61, 2.929], [4.858, -8.415, 2.929], [3.239, -5.61, 2.929], [1.619, -2.805, 2.929], [0.0, 0.0, 2.929], [3.256, -11.234, 4.913], [1.618, -8.427, 4.959], [-0.016, -5.598, 4.94], [4.879, -8.42, 4.933], [3.255, -5.601, 4.91], [1.595, -2.827, 4.935], [-0.006, 0.018, 4.906], [3.246, -3.728, 5.498], [-0.048, -9.37, 5.472], [4.858, -12.164, 5.569], [3.273, -9.379, 5.473], [1.624, -6.511, 5.448], [-0.009, -3.751, 5.601], [4.87, -6.543, 5.508], [1.597, -8.428, 7.678], [4.889, -6.545, 7.486], [3.253, -3.703, 7.482], [-0.05, -9.337, 7.497], [3.228, -9.394, 7.505], [4.87, -12.172, 7.566], [4.769, -8.38, 8.127], [0.029, -5.673, 8.152], [1.655, -2.791, 8.099], [1.67, -6.533, 7.471], [3.298, -5.566, 8.053], [3.252, -11.248, 8.198], [-0.031, -3.766, 7.66], [4.834, -14.023, 8.245], [2.203, -6.973, 10.546], [-0.152, -2.72, 10.437], [1.694, -2.622, 10.08], [3.248, -5.506, 10.013], [4.458, -8.169, 10.128], [0.331, -6.356, 10.026], [3.195, -11.284, 10.158], [6.399, -5.824, 10.206], [3.111, -3.734, 10.91], [4.264, -12.525, 11.245], [4.666, -6.306, 11.239], [-0.044, -9.259, 11.079], [3.484, -9.596, 11.107], [1.741, -8.619, 11.361], [0.163, -5.755, 11.67], [-0.363, -4.106, 11.769], [-1.006, -6.887, 13.434], [4.023, -7.61, 13.428], [2.512, -2.974, 13.376], [0.423, -1.268, 13.38], [1.982, -5.794, 13.336], [3.531, -10.508, 13.482], [1.378, -8.603, 13.494], [4.55, -4.874, 13.634], [-0.27, -3.848, 13.683], [0.268, -7.658, 15.582], [2.435, -9.517, 15.589], [4.577, -11.412, 15.648], [2.934, -6.712, 15.627], [1.356, -2.073, 15.652], [0.848, -4.911, 15.595], [5.716, -5.834, 15.597], [3.449, -3.914, 15.619], [5.062, -8.565, 15.66], [0.033, -2.575, 17.768], [1.625, -7.231, 17.757], [3.249, -11.902, 17.756], [-0.548, -5.312, 17.758], [1.074, -9.98, 17.76], [4.29, -6.218, 17.746], [2.148, -4.396, 17.778], [3.757, -9.082, 17.772], [-1.073, -8.133, 17.755], [3.53, -10.477, 19.899], [0.283, -1.115, 19.889], [1.902, -5.798, 19.9], [2.405, -2.994, 19.904], [4.035, -7.669, 19.884], [-0.83, -6.74, 19.9], [-0.276, -3.931, 19.915], [1.347, -8.6, 19.911], [4.588, -4.865, 19.913], [5.122, -8.618, 22.043], [0.263, -7.694, 22.049], [3.499, -3.955, 22.038], [0.803, -4.84, 22.043], [2.441, -9.516, 22.039], [5.668, -5.787, 22.048], [4.576, -11.413, 22.047], [1.336, -2.056, 22.042], [2.968, -6.736, 22.032], [0.011, -2.535, 24.191], [1.644, -7.191, 24.178], [3.238, -11.911, 24.186], [-0.567, -5.336, 24.185], [1.06, -9.992, 24.166], [4.29, -6.267, 24.186], [2.15, -4.399, 24.169], [3.783, -9.078, 24.179], [-1.088, -8.138, 24.184], [3.579, -10.487, 26.31], [0.241, -1.089, 26.355], [1.86, -5.737, 26.331], [2.347, -2.985, 26.296], [4.062, -7.705, 26.329], [-0.831, -6.756, 26.353], [-0.265, -3.952, 26.328], [1.353, -8.596, 26.267], [4.594, -4.887, 26.332]]}, "structure_relaxed_in_r2scan": {"lattice_angstrom": [[-1.619, -8.415, 0.0], [6.478, -5.61, 0.0], [-1.667, 1.895, 43.249]], "species": ["V", "Ge", "Ge", "V", "Ge", "V", "Ge", "Ge", "Ge", "V", "V", "V", "V", "Ge", "V", "Ge", "Ge", "O", "O", "O", "O", "O", "O", "O", "Zn", "Zn", "Zn", "Zn", "Zn", "Zn", "Zn", "O", "O", "O", "O", "O", "O", "O", "Zn", "Zn", "Zn", "Zn", "Zn", "Zn", "Zn", "O", "O", "O", "O", "O", "O", "O", "Zn", "Zn", "Zn", "Zn", "Zn", "Zn", "Zn", "O", "O", "O", "O", "O", "O", "O", "Zn", "Zn", "Zn", "Zn", "Zn", "Zn", "Zn", "O", "O", "O", "O", "O", "O", "O", "Zn", "Zn", "Zn", "Zn", "Zn", "Zn", "Zn", "O", "O", "O", "O", "O", "O", "O", "Zn", "Zn", "Zn", "Zn", "Zn", "Zn", "Zn", "O", "O", "O", "O", "O", "O", "O", "Zn", "Zn", "Zn", "Zn", "Zn", "Zn", "Zn", "Zn", "O", "O", "O", "O", "O", "Zn", "Zn", "Zn", "O", "Zn", "Zn", "O", "Zn", "Zn", "Zn", "O", "O", "O", "O", "O", "O", "Zn", "Zn", "Zn", "Zn", "Zn", "O", "V", "O", "Ge", "Ge", "Ge", "Ge", "Ge", "Ge", "V", "V", "V", "Ge", "Ge", "V", "V", "V", "Ge", "Ge", "Ge", "Ge", "Ge", "Ge", "Ge", "Ge", "Ge", "Ge", "V", "V", "V", "Ge", "Ge", "Ge", "Ge", "Ge", "Ge", "V", "V", "V", "Ge", "Ge", "Ge", "Ge", "Ge", "Ge", "V", "V", "V", "Ge", "Ge", "Ge", "Ge", "Ge", "Ge", "V", "V", "V", "Ge", "Ge", "Ge", "Ge", "Ge", "Ge", "V", "V", "V"], "cartesian_positions_angstrom": [[4.585, -8.62, -14.859], [4.143, -11.414, -14.787], [5.086, -5.78, -14.738], [-0.294, -7.773, -14.708], [2.005, -9.624, -14.735], [2.978, -3.941, -14.678], [0.75, -2.088, -14.601], [0.414, -4.998, -14.632], [2.375, -6.77, -14.518], [0.716, -10.126, -12.683], [5.409, -10.792, -12.671], [1.598, -3.925, -12.578], [3.821, -6.134, -12.539], [5.522, -8.278, -12.578], [2.779, -8.447, -12.604], [4.668, -13.491, -12.548], [2.946, -11.262, -12.493], [2.682, -4.978, -11.407], [1.391, -8.87, -11.353], [3.245, -7.298, -11.024], [-0.145, -5.564, -10.892], [1.594, -2.703, -10.891], [-1.597, -8.345, -10.618], [3.144, -11.23, -10.462], [1.584, -6.402, -10.337], [-0.229, -3.615, -10.172], [5.13, -6.99, -10.118], [3.591, -9.295, -10.103], [0.002, -9.301, -10.036], [4.829, -12.112, -9.955], [3.091, -3.642, -9.963], [1.61, -6.541, -8.36], [0.061, -3.763, -8.167], [4.869, -6.546, -8.197], [3.241, -9.323, -8.164], [0.022, -9.339, -8.124], [3.213, -3.766, -8.067], [4.874, -12.135, -8.032], [3.231, -5.674, -7.547], [1.647, -8.362, -7.539], [0.062, -5.606, -7.507], [3.221, -11.188, -7.487], [4.904, -8.432, -7.516], [6.458, -5.614, -7.483], [1.6, -2.796, -7.447], [3.234, -11.211, -5.523], [1.626, -8.397, -5.573], [0.021, -5.613, -5.542], [4.865, -8.418, -5.552], [3.239, -5.627, -5.576], [1.623, -2.795, -5.499], [0.0, -0.002, -5.525], [3.244, -3.759, -4.904], [0.015, -9.331, -4.896], [4.865, -12.146, -4.907], [3.238, -9.339, -4.902], [1.63, -6.543, -4.889], [0.0, -3.744, -4.894], [4.857, -6.551, -4.9], [3.239, -3.74, -2.929], [0.0, -9.35, -2.929], [4.858, -12.154, -2.929], [3.239, -9.35, -2.929], [1.619, -6.545, -2.929], [0.0, -3.74, -2.929], [4.858, -6.545, -2.929], [3.239, -11.219, -2.296], [1.619, -8.415, -2.296], [0.0, -5.61, -2.296], [4.858, -8.415, -2.296], [3.239, -5.61, -2.296], [1.619, -2.805, -2.296], [0.0, 0.0, -2.296], [3.239, -11.219, -0.316], [1.619, -8.415, -0.316], [0.0, -5.61, -0.316], [4.858, -8.415, -0.316], [3.239, -5.61, -0.316], [1.619, -2.805, -0.316], [0.0, 0.0, -0.316], [3.239, -3.74, 0.316], [0.0, -9.35, 0.316], [4.858, -12.154, 0.316], [3.239, -9.35, 0.316], [1.619, -6.545, 0.316], [0.0, -3.74, 0.316], [4.858, -6.545, 0.316], [3.239, -3.74, 2.296], [0.0, -9.35, 2.296], [4.858, -12.154, 2.296], [3.239, -9.35, 2.296], [1.619, -6.545, 2.296], [0.0, -3.74, 2.296], [4.858, -6.545, 2.296], [3.239, -11.219, 2.929], [1.619, -8.415, 2.929], [0.0, -5.61, 2.929], [4.858, -8.415, 2.929], [3.239, -5.61, 2.929], [1.619, -2.805, 2.929], [0.0, 0.0, 2.929], [3.258, -11.234, 4.898], [1.614, -8.424, 4.94], [-0.019, -5.594, 4.925], [4.878, -8.421, 4.922], [3.25, -5.603, 4.897], [1.588, -2.825, 4.923], [-0.006, 0.02, 4.894], [3.245, -3.725, 5.49], [-0.05, -9.367, 5.483], [4.859, -12.163, 5.578], [3.267, -9.377, 5.476], [1.618, -6.508, 5.458], [-0.013, -3.752, 5.619], [4.871, -6.54, 5.506], [1.59, -8.416, 7.705], [4.888, -6.54, 7.466], [3.254, -3.703, 7.452], [-0.051, -9.335, 7.489], [3.212, -9.389, 7.486], [4.865, -12.176, 7.556], [4.751, -8.371, 8.123], [0.017, -5.672, 8.19], [1.665, -2.797, 8.101], [1.655, -6.529, 7.46], [3.294, -5.565, 8.053], [3.244, -11.246, 8.206], [-0.041, -3.766, 7.658], [4.833, -14.022, 8.264], [2.17, -6.927, 10.613], [-0.151, -2.711, 10.394], [1.7, -2.645, 10.06], [3.236, -5.499, 9.985], [4.454, -8.181, 10.1], [0.283, -6.365, 10.038], [3.195, -11.277, 10.142], [6.4, -5.874, 10.2], [3.134, -3.742, 10.937], [4.256, -12.531, 11.267], [4.646, -6.299, 11.204], [-0.044, -9.306, 11.116], [3.477, -9.593, 11.113], [1.732, -8.621, 11.331], [0.16, -5.696, 11.676], [-0.392, -4.051, 11.775], [-0.969, -6.847, 13.45], [4.071, -7.553, 13.433], [2.483, -2.934, 13.354], [0.404, -1.26, 13.391], [2.009, -5.755, 13.305], [3.446, -10.594, 13.441], [1.401, -8.607, 13.468], [4.519, -4.87, 13.599], [-0.226, -3.882, 13.675], [0.294, -7.674, 15.582], [2.45, -9.529, 15.578], [4.584, -11.403, 15.633], [2.968, -6.718, 15.641], [1.358, -2.067, 15.674], [0.86, -4.905, 15.621], [5.695, -5.822, 15.596], [3.457, -3.903, 15.613], [5.071, -8.585, 15.652], [0.015, -2.545, 17.778], [1.624, -7.216, 17.767], [3.24, -11.888, 17.764], [-0.544, -5.32, 17.764], [1.093, -9.993, 17.776], [4.315, -6.234, 17.766], [2.159, -4.398, 17.794], [3.762, -9.076, 17.795], [-1.067, -8.134, 17.768], [3.506, -10.489, 19.931], [0.262, -1.119, 19.92], [1.879, -5.81, 19.931], [2.426, -2.984, 19.931], [4.054, -7.663, 19.922], [-0.801, -6.725, 19.924], [-0.27, -3.933, 19.934], [1.347, -8.597, 19.934], [4.581, -4.864, 19.933], [5.123, -8.605, 22.093], [0.253, -7.673, 22.099], [3.494, -3.943, 22.081], [0.806, -4.86, 22.092], [2.439, -9.525, 22.081], [5.667, -5.798, 22.094], [4.587, -11.414, 22.086], [1.341, -2.055, 22.078], [2.967, -6.734, 22.079], [0.01, -2.525, 24.26], [1.633, -7.179, 24.243], [3.226, -11.894, 24.24], [-0.561, -5.337, 24.252], [1.074, -10.005, 24.228], [4.302, -6.27, 24.254], [2.152, -4.386, 24.24], [3.774, -9.084, 24.245], [-1.08, -8.141, 24.259], [3.532, -10.513, 26.386], [0.237, -1.103, 26.432], [1.836, -5.727, 26.399], [2.382, -2.963, 26.385], [4.072, -7.714, 26.401], [-0.802, -6.754, 26.427], [-0.273, -3.954, 26.418], [1.376, -8.588, 26.353], [4.589, -4.872, 26.434]]}}], "notes_on_the_results": {"notes": ["at electron barriers under 0.37 eV the Fermi level is inside r²SCAN's own conduction band, whose electrons may hold the barrier up", "the search could add or remove atoms at the chemical potentials given, as if from a reservoir, and the interface energy includes what that gained; had the two crystals been their only source, with pure elements left over, the same cells would give 1.56 J/m², or less if those elements reacted in turn"]}, "run_times": ["structure search with the learned potential PET-MAD, 2 runs (191 to 208 atoms): 896 to 1,182 s each on 16 vCPUs (AMD EPYC).", "r²SCAN relaxation in our DFT code, 2 runs (191 to 208 atoms): 281 to 372 s each on 16 vCPUs (AMD EPYC).", "r²SCAN single point in our DFT code (191 atoms): 338 s on 60 vCPUs (AMD EPYC).", "r²SCAN single point in our DFT code (208 atoms): 232 s on 60 vCPUs (AMD EPYC)."]}